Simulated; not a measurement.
{"formula": "Ni14AlSb", "space_group": "P4/mmm", "property": "orbital make-up of the electronic states", "method": {"name": "r²SCAN, with Löwdin's projections of the states", "program": "our DFT code", "known_error": "In our tests on 61 crystals, our DFT code and VASP agreed within 0.05 eV on a centre and 1 point on a share nine times in ten, but another choice of orbitals often changes a share by 10 to 60% of itself, and typically moves a centre by 0.1 eV, or by 0.3 for an early metal's d and 0.7 for a metal's p."}, "notes": ["Our DFT code projects the states on free atoms' orbitals, made orthogonal by Löwdin's method, and our own script averages over energy, so counts and shares are approximate.", "A shell's centre is the mean energy of the middle 80% of its filled states, over all its element's atoms, and its marks are the means around their 10% and 90% points. Its count includes its share of the bonds, so a formally empty shell has one too.", "Energies are from the Fermi level, and states are counted down to −12 eV, or −17 for Al 3p, Sb 5s and Sb 5p. A shell may have gaps between its marks, so its centre is a mean and needn't be a level. Weight in a distant band can pull a mark far out, and the centre too.", "Densities of states are of both spins, and are converged to about 5%, except beside narrow peaks and in dips. Those at the Fermi level are averaged over about 0.1 eV, so beside a steep edge they take in its tail.", "The rest of the states lies in shells that aren't named, such as most elements' outer s, or in no orbital, as between the atoms. Most metals' empty p shells aren't projected on, so their neighbours' counts and shares take in part of that weight.", "These states are calculated without spin–orbit coupling, which would split Sb 5p.", "The remaining notes are on the crystal's structure and ground state.", "r²SCAN can give a metal moments that are too large, or that the real one lacks, and can choose the wrong order."], "caution": "The crystal's structure or ground state is in some doubt; see the notes after the results.", "structure": {"cell": {"a": 5.036, "c": 7.056}, "sites": [["Ni", "1a", 0, 0, 0], ["Ni", "1c", 0.5, 0.5, 0], ["Ni", "2e", 0, 0.5, 0.5], ["Ni", "2f", 0, 0.5, 0], ["Ni", "8r", 0.2459, 0.2459, 0.2389], ["Al", "1b", 0, 0, 0.5], ["Sb", "1d", 0.5, 0.5, 0.5]], "relaxed_in": "r²SCAN", "starting_structure": "a calculated one from the Alexandria database"}, "values": {"filled_shells": {"Ni 3d": {"electrons_per_atom": 8.8, "centre_eV": -2.24, "lower_mark_eV": -4.2, "upper_mark_eV": -0.8}, "Al 3p": {"electrons_per_atom": 2.5, "centre_eV": -4.32, "lower_mark_eV": -7.7, "upper_mark_eV": -1.6}, "Sb 5s": {"electrons_per_atom": 1.6, "centre_eV": -11.23, "lower_mark_eV": -12.5, "upper_mark_eV": -4.6}, "Sb 5p": {"electrons_per_atom": 3.5, "centre_eV": -5.61, "lower_mark_eV": -8.0, "upper_mark_eV": -2.3}}, "states_at_the_fermi_level_per_eV_per_atom": 1.12, "mean_states_per_eV_per_atom_in_ranges_from_the_fermi_level": {"−1.5 to 0 eV": 1.72, "−0.3 to 0 eV": 1.0, "0 to 0.3 eV": 1.16, "0 to 1.5 eV": 0.56}, "shares_at_the_fermi_level_percent": {"Ni 3d": 92, "Sb 5p": 1, "Al 3p": 1, "the rest": 5}, "states_at_the_fermi_level_per_eV_per_atom_of_its_element": {"Ni 3d": 1.18, "Al 3p": 0.17, "Sb 5s": 0.048, "Sb 5p": 0.2}}, "ground_state": {"method": "r²SCAN", "program": "our DFT code", "energy_above_hull_meV_per_atom": 45, "magnetic_order": "ferromagnetic", "kind_of_order_is_decided_in_this_method": false}, "notes_on_the_results": {"notes": ["Within 1.5 eV of the Fermi level the density of states, per eV and atom and averaged over about 0.1 eV, is highest (2.91) at −1.15 eV. Within 1.5 eV of the Fermi level it is lowest (0.31) at +0.90 eV.", "The remaining notes are on the crystal's structure and ground state.", "The magnetic order is undecided, since the lowest states are too close to rank with confidence."]}, "run_times": {"this_property": ["Our DFT code, r²SCAN single point with density of states (16 atoms, 245 k-points, 1,690-point k-mesh for the density of states, spin-polarised): 63 s on 16 vCPUs (AMD EPYC)."]}}